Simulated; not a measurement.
{"formula": "Sc4Ge2Sb", "space_group": "I-42d", "property": "Mössbauer parameters", "of": {"nucleus": "121Sb"}, "method": {"name": "r²SCAN", "program": "dft", "known_error": "In our tests its isomer shifts missed 16 measured ones by 0.5 mm/s on average, and its quadrupole couplings missed 83 measured ones of various elements, three of them Sb's, by 10% in the median."}, "notes": ["The parameters are for atoms at rest. Velocities are for the γ ray of 37.13 keV. The coupling is eQVzz, for the ground level's tabulated quadrupole moment Q of −543 mb (Stone, IAEA, INDC(NDS)-0833, 2021).", "The hyperfine field rests on the calculated magnetic order, leaves out its orbital and dipolar parts, and isn't given as a value. At Sb in Pd₂MnSb it was 15% too large (Phys. Rev. C 13, OSTI 7362589).", "The isomer shift is against InSb, from the density at the nucleus by a straight line that is fitted to the measured shifts of 16 sites. In our tests that line put InSb itself at +0.47 mm/s, and not at zero. How well it ranks similar crystals hasn't been tested.", "Spin–orbit coupling is left out, which can move the gradients at and beside Sb. In our tests it moved some heavy elements' by next to nothing, and Bi's in Bi₂Se₃ by over half.", "The gradients are those of the magnetic state, whose order, uneven filling of the orbitals or slight distortion can give a site a gradient or an asymmetry that the structure's symmetry forbids."], "caution": "The crystal's structure or ground state is in some doubt; see the notes after the results.", "structure": {"cell": {"a": 8.465, "c": 8.305}, "sites": [["Sc", "16e", 0.0722, 0.1717, 0.3154], ["Ge", "8d", 0.3681, 0.25, 0.125], ["Sb", "4a", 0, 0, 0]], "relaxed_in": "r²SCAN", "starting_structure": "a calculated one from the Alexandria database"}, "values": {"sites": {"Sb": {"isomer_shift_mm_per_s": 1.5, "quadrupole_coupling_mm_per_s": -3.42, "Vzz_1e21_V_per_m2": 7.8, "asymmetry": 0, "Vzz_axis": "along c", "contact_hyperfine_field_T": null}}}, "ground_state": {"method": "r²SCAN", "program": "dft", "energy_above_hull_meV_per_atom": 49, "magnetic_order": "ferromagnetic"}, "notes_on_the_results": {"notes": ["At Sb the calculation gives a contact hyperfine field of −8.2 T, counted as positive along the crystal's net spin moment.", "By Löwdin's projections, Sb's valence shell holds 1.56 s and 4.04 p electrons, of which the p orbital along the axis of Vzz holds 1.32 electrons, and the two across it 1.36 each on average. These counts move charge from anions to cations, so they compare only between sites with like neighbours, and to about 0.03 electron. In our tests an imbalance of under 0.2 electron followed the gradient poorly. In a few test crystals an s electron was worth about −19 mm/s of shift, and a p electron +1.", "The remaining notes are on the crystal's structure and ground state.", "DFT often gives a metal weak moments that the real one lacks, so this one's may not be real."]}, "run_times": {"this_property": ["r²SCAN single point with electric field gradients, 2 runs (14 atoms, spin-polarised): 61 s (9×9×9 k-mesh) and 1.8 min (7×7×7 k-mesh) on 16 vCPUs.", "r²SCAN single point (14 atoms, 7×7×7 k-mesh, spin-polarised): 2.1 min on 16 vCPUs (Intel Xeon).", "Together these used 78 vCPU-minutes."]}}